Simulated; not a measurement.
{"material": "amorphous Be₀.₆Zr₀.₄O₁.₄ on InP", "family": "amorphous insulators on silicon, germanium and other cubic channels", "design": {"channel": "InP", "host": "Be", "guest": "Zr", "share": 0.4, "nitrogen": 0}, "what": "one periodic stack of amorphous Be₀.₆Zr₀.₄O₁.₄ and InP(001), with two interfaces", "formula": "Be42In48Zr28O110P40", "method": "A stack is periodic, with two abrupt interfaces on InP(001), and has no native oxide, interlayer, hydrogen or fixed charge. Both of the channel's faces end in In. The insulator has just enough extra anions to take the electrons of the faces' cut bonds. The insulator was melted and quenched between the faces by the learned potential PET-MAD, with every mass set to 25 u, under restraints that keep the channel whole, its back bonds free of anions, the anions apart and the film unpolarised. Then r²SCAN relaxed it for up to about eight steps at one k-point, with the channel's inner planes held, and lined up the two sides by the potentials at their atoms. The insulator's edges are medians over 6 cells of the glass alone, which PET-MAD quenched and r²SCAN relaxed. They are from PBE0 with 1/ε∞ of exact exchange, in one snapshot of PET-MAD's zero-point and 300 K vibrations. The channel's edges are HSE06's at r²SCAN's lattice, with the valence edge raised as spin–orbit coupling raises r²SCAN's. The code is our DFT code, but for the channel's lattice and spin–orbit shift and the glass's ε∞, which are VASP's.", "check_against_measurements": {"summary": "This method failed its check, against internal photoemission from one group on 12 channels and photoemission from seven groups on silicon. Between channels, a change in the insulator's conduction edge over the channel's valence edge was 0.68 eV off (root mean square), where 0.5 was allowed and predicting no change gives 0.70. A change of insulator was 0.69 eV off for electrons, against 0.64, and 0.87 for holes, against 0.92. Without silica, both were about twice as far off as predicting no change. Against internal photoemission, the conduction edges of insulators other than silica lay 0.5 eV too low on silicon, on average, and 0.5 eV too high on germanium. Barriers for holes were 0.7 eV too high on average, and Al₂O₃'s and HfO₂'s on silicon 0.9 to 2.3 eV too high. Nine of the alloy channels weren't compared, SiGe among them. The channel's gap, which the barrier for electrons subtracts, is unchecked, as are the density, the permittivity and the bonds.", "properties": {}}, "caveats": ["The potential feels no long-range field, and it sets where the ions near the interface end up, and so the interface's dipole. Melting eight pairs again in r²SCAN moved their mean barriers by up to 0.7 eV, and the standard errors leave that out.", "A stack has a gap if r²SCAN gives it over 0.3 eV at its one k-point. The others are averaged in, and the mean is unsound if they are the majority.", "By our own rule, a cell is partly crystallised if its cations' strongest Bragg peak is over half a perfect crystal's. Glassy ones have 0.15 to 0.4 of it, and some lie between.", "The hybrid's gaps of these glasses can miss those of real films by about 2 eV either way. Silica's is 9.9 eV against a measured 8.9 (Afanas'ev and Stesmans, 2000)."], "this_stack": {"electron_barrier_ev": 2.98, "hole_barrier_ev": 2.138, "r2scan_gap_at_one_k_point_ev": 1.653}, "mean_of_all_stacks": {"electron_barrier_ev": 2.793, "hole_barrier_ev": 2.324, "percent_with_a_gap": 100.0}, "partly_crystallised": false, "strongest_bragg_peak_of_the_cations": 0.134, "mean_atom_of_the_channel_faces": {"bonds_to_insulator_anions": 2.312, "bonds_to_insulator_cations": 0.125, "bonds_along_the_face": 0.0, "share_with_under_four_bonds": 0.0}, "largest_force_left_ev_angstrom": 0.09, "quench_ps": 14.7, "structure_from_learned_potential": {"lattice_angstrom": [[11.81, 0.0, 0.0], [0.0, 11.81, 0.0], [0.0, 0.0, 30.99]], "sites_fractional": [["In", 0.02, 0.0107, 0.4592], ["In", 0.2527, 0.2321, 0.4794], ["In", 0.9928, 0.4779, 0.4747], ["In", 0.3188, 0.7913, 0.4934], ["In", 0.532, 0.993, 0.4921], ["In", 0.7423, 0.243, 0.4697], ["In", 0.5221, 0.5416, 0.4838], ["In", 0.7556, 0.7364, 0.4741], ["P", 0.1359, 0.3721, 0.4293], ["P", 0.3928, 0.1195, 0.4321], ["P", 0.1487, 0.8629, 0.4323], ["P", 0.3776, 0.6375, 0.4336], ["P", 0.616, 0.3858, 0.4326], ["P", 0.8733, 0.1264, 0.4223], ["P", 0.6277, 0.8716, 0.4323], ["P", 0.8886, 0.6238, 0.4291], ["In", 0.0065, 0.2568, 0.3799], ["In", 0.2602, 0.0055, 0.3833], ["In", 0.0114, 0.7559, 0.3819], ["In", 0.2544, 0.506, 0.3831], ["In", 0.4977, 0.2521, 0.3828], ["In", 0.745, 0.9955, 0.3804], ["In", 0.5006, 0.7518, 0.3817], ["In", 0.7498, 0.4994, 0.3825], ["P", 0.125, 0.125, 0.3334], ["P", 0.375, 0.375, 0.3334], ["P", 0.125, 0.625, 0.3334], ["P", 0.375, 0.875, 0.3334], ["P", 0.625, 0.125, 0.3334], ["P", 0.875, 0.375, 0.3334], ["P", 0.625, 0.625, 0.3334], ["P", 0.875, 0.875, 0.3334], ["In", 0.0, 0.0, 0.2858], ["In", 0.25, 0.25, 0.2858], ["In", 0.0, 0.5, 0.2858], ["In", 0.25, 0.75, 0.2858], ["In", 0.5, 0.0, 0.2858], ["In", 0.75, 0.25, 0.2858], ["In", 0.5, 0.5, 0.2858], ["In", 0.75, 0.75, 0.2858], ["P", 0.125, 0.375, 0.2382], ["P", 0.375, 0.125, 0.2382], ["P", 0.125, 0.875, 0.2382], ["P", 0.375, 0.625, 0.2382], ["P", 0.625, 0.375, 0.2382], ["P", 0.875, 0.125, 0.2382], ["P", 0.625, 0.875, 0.2382], ["P", 0.875, 0.625, 0.2382], ["In", 0.0, 0.25, 0.1905], ["In", 0.25, 0.0, 0.1905], ["In", 0.0, 0.75, 0.1905], ["In", 0.25, 0.5, 0.1905], ["In", 0.5, 0.25, 0.1905], ["In", 0.75, 0.0, 0.1905], ["In", 0.5, 0.75, 0.1905], ["In", 0.75, 0.5, 0.1905], ["P", 0.125, 0.125, 0.1429], ["P", 0.375, 0.375, 0.1429], ["P", 0.125, 0.625, 0.1429], ["P", 0.375, 0.875, 0.1429], ["P", 0.625, 0.125, 0.1429], ["P", 0.875, 0.375, 0.1429], ["P", 0.625, 0.625, 0.1429], ["P", 0.875, 0.875, 0.1429], ["In", 0.9926, 0.0072, 0.0988], ["In", 0.2485, 0.2529, 0.0945], ["In", 0.9978, 0.4972, 0.0938], ["In", 0.2574, 0.7443, 0.0981], ["In", 0.5068, 0.9954, 0.0918], ["In", 0.7479, 0.2504, 0.0949], ["In", 0.5007, 0.4989, 0.0937], ["In", 0.7475, 0.7507, 0.0953], ["P", 0.1169, 0.3672, 0.0431], ["P", 0.3817, 0.1344, 0.0447], ["P", 0.1268, 0.8777, 0.0608], ["P", 0.3744, 0.6274, 0.046], ["P", 0.6288, 0.3752, 0.0462], ["P", 0.8723, 0.1233, 0.0481], ["P", 0.6309, 0.8646, 0.0404], ["P", 0.8714, 0.6271, 0.0466], ["In", 0.9997, 0.2296, 0.9949], ["In", 0.228, 0.0172, 0.0133], ["In", 0.0171, 0.7543, 0.0106], ["In", 0.2334, 0.514, 0.0025], ["In", 0.4985, 0.2655, 0.9943], ["In", 0.7967, 0.9657, 0.0002], ["In", 0.5073, 0.7282, 0.9918], ["In", 0.735, 0.5203, 0.9986], ["O", 0.902, 0.7298, 0.8543], ["Zr", 0.8585, 0.8696, 0.8071], ["Be", 0.5972, 0.6005, 0.8703], ["O", 0.7541, 0.0341, 0.669], ["O", 0.9673, 0.8692, 0.7557], ["O", 0.1771, 0.9338, 0.7772], ["Zr", 0.8802, 0.9191, 0.5689], ["O", 0.9389, 0.0131, 0.625], ["Be", 0.1906, 0.4251, 0.6246], ["Be", 0.0567, 0.1316, 0.7014], ["Zr", 0.549, 0.3704, 0.6535], ["O", 0.4927, 0.1835, 0.8446], ["O", 0.2807, 0.6731, 0.8955], ["Zr", 0.1194, 0.6066, 0.9121], ["O", 0.3622, 0.9555, 0.514], ["O", 0.7792, 0.9699, 0.8503], ["O", 0.9062, 0.8167, 0.669], ["O", 0.4379, 0.3277, 0.7071], ["O", 0.875, 0.3568, 0.4928], ["O", 0.8288, 0.3625, 0.8685], ["Zr", 0.7283, 0.2854, 0.9244], ["O", 0.2668, 0.5151, 0.8234], ["O", 0.6663, 0.1269, 0.7844], ["O", 0.5149, 0.723, 0.7867], ["Be", 0.4992, 0.8381, 0.762], ["O", 0.4436, 0.818, 0.941], ["Be", 0.6517, 0.0067, 0.76], ["O", 0.319, 0.8989, 0.6643], ["O", 0.368, 0.679, 0.6809], ["O", 0.6209, 0.3416, 0.8053], ["O", 0.7451, 0.0356, 0.5848], ["Be", 0.0999, 0.2555, 0.6082], ["O", 0.2523, 0.416, 0.7408], ["O", 0.8987, 0.2494, 0.9415], ["Be", 0.6788, 0.5494, 0.7071], ["O", 0.2492, 0.1767, 0.8212], ["Zr", 0.2923, 0.25, 0.7385], ["O", 0.4137, 0.1435, 0.7644], ["O", 0.3722, 0.1816, 0.5333], ["O", 0.4605, 0.6997, 0.5274], ["Zr", 0.1281, 0.0267, 0.8269], ["O", 0.2167, 0.473, 0.9368], ["O", 0.549, 0.0304, 0.6351], ["O", 0.5834, 0.9244, 0.7979], ["Zr", 0.8471, 0.309, 0.6949], ["O", 0.1878, 0.4952, 0.667], ["O", 0.6151, 0.169, 0.9582], ["Be", 0.0517, 0.5122, 0.6697], ["O", 0.4403, 0.4635, 0.5393], ["Zr", 0.4023, 0.6722, 0.8429], ["Be", 0.2318, 0.1878, 0.6517], ["O", 0.5846, 0.3698, 0.9114], ["Zr", 0.216, 0.3423, 0.8421], ["Zr", 0.8803, 0.9735, 0.7065], ["Be", 0.5104, 0.8495, 0.8944], ["Be", 0.0889, 0.6784, 0.7257], ["O", 0.9217, 0.1517, 0.7118], ["O", 0.0721, 0.3807, 0.5988], ["O", 0.1231, 0.1209, 0.4943], ["O", 0.5719, 0.7383, 0.8675], ["O", 0.0634, 0.9868, 0.7001], ["Zr", 0.0577, 0.962, 0.9316], ["O", 0.4195, 0.5398, 0.7556], ["O", 0.1202, 0.6054, 0.7648], ["O", 0.4828, 0.5448, 0.8959], ["Be", 0.3505, 0.056, 0.5471], ["Zr", 0.6193, 0.7423, 0.5636], ["Zr", 0.4977, 0.3812, 0.8539], ["O", 0.5855, 0.5787, 0.9711], ["O", 0.3549, 0.049, 0.597], ["O", 0.2744, 0.7316, 0.8046], ["O", 0.7511, 0.6245, 0.6045], ["O", 0.5732, 0.0646, 0.718], ["Zr", 0.9481, 0.2335, 0.8747], ["Be", 0.1845, 0.63, 0.8081], ["O", 0.0016, 0.7988, 0.5864], ["Zr", 0.3793, 0.5968, 0.5733], ["Be", 0.3279, 0.409, 0.9287], ["O", 0.7702, 0.9499, 0.7544], ["Zr", 0.2844, 0.8382, 0.9098], ["O", 0.5624, 0.98, 0.899], ["O", 0.2262, 0.512, 0.5851], ["O", 0.662, 0.2939, 0.7026], ["O", 0.193, 0.9845, 0.8848], ["Be", 0.1434, 0.4313, 0.5545], ["Zr", 0.5539, 0.7246, 0.6679], ["O", 0.0971, 0.2963, 0.8845], ["Zr", 0.0088, 0.4734, 0.756], ["O", 0.8538, 0.4254, 0.5782], ["O", 0.417, 0.4088, 0.9663], ["O", 0.0435, 0.5216, 0.5394], ["O", 0.9929, 0.5675, 0.623], ["O", 0.3114, 0.1359, 0.686], ["Be", 0.2756, 0.8456, 0.7814], ["Be", 0.3316, 0.4646, 0.7799], ["O", 0.0802, 0.353, 0.7958], ["O", 0.4819, 0.2399, 0.6129], ["Be", 0.9758, 0.4679, 0.588], ["O", 0.2455, 0.2907, 0.6202], ["O", 0.6618, 0.5402, 0.758], ["Zr", 0.6173, 0.0583, 0.8428], ["O", 0.5361, 0.5417, 0.8254], ["O", 0.527, 0.8513, 0.7103], ["O", 0.0984, 0.0929, 0.9756], ["O", 0.704, 0.6846, 0.6947], ["O", 0.6437, 0.8285, 0.6232], ["Be", 0.8424, 0.3455, 0.5389], ["O", 0.3457, 0.3468, 0.8862], ["O", 0.9638, 0.5422, 0.8937], ["O", 0.0167, 0.9005, 0.8403], ["O", 0.0922, 0.6558, 0.8457], ["Zr", 0.5699, 0.2397, 0.7536], ["O", 0.7881, 0.4477, 0.9429], ["O", 0.398, 0.8471, 0.8621], ["Be", 0.6307, 0.0487, 0.9336], ["Be", 0.0575, 0.2283, 0.7799], ["Be", 0.8377, 0.4868, 0.8964], ["O", 0.573, 0.9071, 0.5534], ["Zr", 0.1069, 0.6626, 0.5807], ["Be", 0.9662, 0.6052, 0.8458], ["O", 0.0081, 0.1507, 0.8168], ["O", 0.1482, 0.7882, 0.7088], ["O", 0.1001, 0.1731, 0.6537], ["O", 0.0879, 0.7899, 0.9098], ["O", 0.7674, 0.2465, 0.5529], ["O", 0.7891, 0.49, 0.6834], ["O", 0.5041, 0.6678, 0.6068], ["Be", 0.6173, 0.95, 0.6005], ["Zr", 0.3543, 0.5109, 0.6945], ["O", 0.5533, 0.5333, 0.6821], ["O", 0.9509, 0.0644, 0.8983], ["Be", 0.2713, 0.7687, 0.6726], ["O", 0.223, 0.347, 0.5313], ["Be", 0.6083, 0.7863, 0.8165], ["O", 0.1286, 0.1869, 0.7409], ["O", 0.1526, 0.9782, 0.6151], ["O", 0.7823, 0.8115, 0.536], ["Be", 0.3864, 0.1844, 0.8143], ["Be", 0.2804, 0.9699, 0.624], ["O", 0.7353, 0.567, 0.8656], ["Be", 0.0596, 0.079, 0.6168], ["Be", 0.0526, 0.1086, 0.5347], ["Be", 0.4616, 0.1103, 0.6153], ["O", 0.8504, 0.3684, 0.7606], ["O", 0.9112, 0.5426, 0.805], ["O", 0.9955, 0.608, 0.7025], ["Zr", 0.0687, 0.8613, 0.6496], ["O", 0.0607, 0.1626, 0.5772], ["O", 0.3792, 0.9006, 0.761], ["Zr", 0.3652, 0.322, 0.5714], ["O", 0.6627, 0.6225, 0.5122], ["O", 0.9966, 0.3963, 0.6948], ["O", 0.9453, 0.887, 0.9755], ["Be", 0.7684, 0.3062, 0.5993], ["O", 0.2417, 0.7004, 0.5436], ["O", 0.1848, 0.7355, 0.6314], ["Be", 0.5371, 0.5854, 0.7752], ["O", 0.7423, 0.1572, 0.8809], ["O", 0.3784, 0.337, 0.8008], ["O", 0.6581, 0.1121, 0.5054], ["O", 0.6698, 0.3979, 0.6092], ["Be", 0.5186, 0.4879, 0.9394], ["O", 0.8195, 0.2306, 0.6354], ["Be", 0.8139, 0.0332, 0.8939], ["Be", 0.749, 0.4972, 0.5959], ["Be", 0.6292, 0.0449, 0.6735], ["Zr", 0.8456, 0.6468, 0.6602], ["Zr", 0.4112, 0.9924, 0.7094], ["Be", 0.7187, 0.1266, 0.5488], ["Be", 0.0922, 0.8961, 0.739], ["Be", 0.783, 0.6822, 0.8476], ["O", 0.4078, 0.4542, 0.6269], ["Zr", 0.753, 0.4583, 0.8018], ["O", 0.1123, 0.6363, 0.9783], ["O", 0.7519, 0.0012, 0.9391], ["O", 0.215, 0.9043, 0.9641], ["O", 0.7337, 0.7496, 0.81], ["Be", 0.8152, 0.0921, 0.629], ["O", 0.9601, 0.0091, 0.5262], ["Be", 0.0298, 0.7787, 0.8612]]}, "structure_after_r2scan": {"lattice_angstrom": [[11.81, 0.0, 0.0], [0.0, 11.81, 0.0], [0.0, 0.0, 30.99]], "sites_fractional": [["In", 0.0168, 0.0084, 0.4587], ["In", 0.2508, 0.2299, 0.4795], ["In", 0.9943, 0.4756, 0.4746], ["In", 0.3181, 0.7895, 0.4936], ["In", 0.5283, 0.9934, 0.491], ["In", 0.7411, 0.2429, 0.4703], ["In", 0.5203, 0.5415, 0.4835], ["In", 0.7567, 0.7344, 0.474], ["P", 0.1368, 0.3709, 0.4288], ["P", 0.392, 0.118, 0.4321], ["P", 0.147, 0.8608, 0.4326], ["P", 0.3757, 0.6373, 0.4333], ["P", 0.6151, 0.3849, 0.4325], ["P", 0.8709, 0.1261, 0.4222], ["P", 0.6278, 0.8698, 0.4322], ["P", 0.8893, 0.6217, 0.4288], ["In", 0.0056, 0.256, 0.3803], ["In", 0.2585, 0.0037, 0.3838], ["In", 0.0103, 0.7552, 0.3818], ["In", 0.2543, 0.506, 0.3831], ["In", 0.497, 0.2509, 0.383], ["In", 0.7439, 0.9943, 0.3804], ["In", 0.5002, 0.7508, 0.3821], ["In", 0.7491, 0.4986, 0.3829], ["P", 0.125, 0.125, 0.3334], ["P", 0.375, 0.375, 0.3334], ["P", 0.125, 0.625, 0.3334], ["P", 0.375, 0.875, 0.3334], ["P", 0.625, 0.125, 0.3334], ["P", 0.875, 0.375, 0.3334], ["P", 0.625, 0.625, 0.3334], ["P", 0.875, 0.875, 0.3334], ["In", 0.0, 0.0, 0.2858], ["In", 0.25, 0.25, 0.2858], ["In", 0.0, 0.5, 0.2858], ["In", 0.25, 0.75, 0.2858], ["In", 0.5, 0.0, 0.2858], ["In", 0.75, 0.25, 0.2858], ["In", 0.5, 0.5, 0.2858], ["In", 0.75, 0.75, 0.2858], ["P", 0.125, 0.375, 0.2382], ["P", 0.375, 0.125, 0.2382], ["P", 0.125, 0.875, 0.2382], ["P", 0.375, 0.625, 0.2382], ["P", 0.625, 0.375, 0.2382], ["P", 0.875, 0.125, 0.2382], ["P", 0.625, 0.875, 0.2382], ["P", 0.875, 0.625, 0.2382], ["In", 0.0, 0.25, 0.1905], ["In", 0.25, 0.0, 0.1905], ["In", 0.0, 0.75, 0.1905], ["In", 0.25, 0.5, 0.1905], ["In", 0.5, 0.25, 0.1905], ["In", 0.75, 0.0, 0.1905], ["In", 0.5, 0.75, 0.1905], ["In", 0.75, 0.5, 0.1905], ["P", 0.125, 0.125, 0.1429], ["P", 0.375, 0.375, 0.1429], ["P", 0.125, 0.625, 0.1429], ["P", 0.375, 0.875, 0.1429], ["P", 0.625, 0.125, 0.1429], ["P", 0.875, 0.375, 0.1429], ["P", 0.625, 0.625, 0.1429], ["P", 0.875, 0.875, 0.1429], ["In", 0.9915, 0.008, 0.0985], ["In", 0.2476, 0.2536, 0.094], ["In", 0.9966, 0.4988, 0.0934], ["In", 0.2558, 0.7459, 0.0976], ["In", 0.5045, 0.9976, 0.0915], ["In", 0.7464, 0.2517, 0.0946], ["In", 0.4988, 0.5005, 0.0931], ["In", 0.746, 0.7521, 0.0948], ["P", 0.1148, 0.368, 0.0423], ["P", 0.38, 0.1364, 0.0432], ["P", 0.1253, 0.8795, 0.0598], ["P", 0.3713, 0.6284, 0.0446], ["P", 0.6263, 0.3759, 0.0449], ["P", 0.8709, 0.1246, 0.0473], ["P", 0.6274, 0.8665, 0.0396], ["P", 0.87, 0.6291, 0.0456], ["In", 0.9964, 0.2319, 0.9935], ["In", 0.2242, 0.0202, 0.0118], ["In", 0.0152, 0.7577, 0.0089], ["In", 0.2298, 0.5145, 0.0008], ["In", 0.4943, 0.269, 0.9924], ["In", 0.7917, 0.9691, 0.9993], ["In", 0.5034, 0.7306, 0.9905], ["In", 0.731, 0.5227, 0.9976], ["O", 0.8959, 0.7313, 0.8541], ["Zr", 0.8532, 0.8711, 0.8067], ["Be", 0.5915, 0.6026, 0.8695], ["O", 0.7512, 0.0331, 0.668], ["O", 0.9625, 0.8684, 0.755], ["O", 0.1718, 0.9334, 0.7773], ["Zr", 0.8783, 0.9177, 0.5692], ["O", 0.9365, 0.0143, 0.6239], ["Be", 0.1878, 0.4244, 0.624], ["Be", 0.0538, 0.1315, 0.7009], ["Zr", 0.5484, 0.3699, 0.6532], ["O", 0.4886, 0.1856, 0.8435], ["O", 0.2746, 0.6747, 0.8945], ["Zr", 0.1136, 0.6075, 0.9111], ["O", 0.3585, 0.9556, 0.513], ["O", 0.7732, 0.9718, 0.8498], ["O", 0.9032, 0.8175, 0.6673], ["O", 0.4341, 0.3272, 0.7057], ["O", 0.8752, 0.3556, 0.4919], ["O", 0.8229, 0.3648, 0.8672], ["Zr", 0.7239, 0.2871, 0.924], ["O", 0.2619, 0.5152, 0.8224], ["O", 0.662, 0.1276, 0.7838], ["O", 0.5103, 0.7236, 0.7857], ["Be", 0.4939, 0.8373, 0.7607], ["O", 0.4383, 0.8203, 0.9398], ["Be", 0.6466, 0.0072, 0.7594], ["O", 0.3158, 0.898, 0.6633], ["O", 0.3666, 0.6773, 0.6786], ["O", 0.6162, 0.3434, 0.8042], ["O", 0.7423, 0.0356, 0.584], ["Be", 0.098, 0.2545, 0.6073], ["O", 0.2495, 0.4163, 0.7397], ["O", 0.8936, 0.2516, 0.9404], ["Be", 0.6761, 0.549, 0.7065], ["O", 0.2452, 0.1779, 0.8206], ["Zr", 0.289, 0.2512, 0.7379], ["O", 0.4098, 0.1446, 0.7638], ["O", 0.3699, 0.1813, 0.5328], ["O", 0.4592, 0.699, 0.5273], ["Zr", 0.1234, 0.0281, 0.8264], ["O", 0.2116, 0.4738, 0.9347], ["O", 0.5469, 0.0301, 0.6341], ["O", 0.5777, 0.9259, 0.7968], ["Zr", 0.8433, 0.3088, 0.6945], ["O", 0.184, 0.4952, 0.6659], ["O", 0.6098, 0.1708, 0.9562], ["Be", 0.0486, 0.5116, 0.6692], ["O", 0.4373, 0.464, 0.5384], ["Zr", 0.3967, 0.6731, 0.8429], ["Be", 0.2293, 0.1866, 0.651], ["O", 0.5807, 0.3723, 0.9104], ["Zr", 0.2109, 0.3431, 0.8416], ["Zr", 0.8765, 0.9739, 0.7062], ["Be", 0.5034, 0.8523, 0.8936], ["Be", 0.0847, 0.679, 0.7256], ["O", 0.9186, 0.1524, 0.711], ["O", 0.0701, 0.3796, 0.5979], ["O", 0.1164, 0.1231, 0.4925], ["O", 0.566, 0.7408, 0.8664], ["O", 0.0593, 0.9869, 0.6997], ["Zr", 0.0516, 0.9644, 0.9309], ["O", 0.4164, 0.5398, 0.7543], ["O", 0.1158, 0.6053, 0.7643], ["O", 0.4768, 0.5482, 0.8951], ["Be", 0.3481, 0.0556, 0.5467], ["Zr", 0.6165, 0.7437, 0.5626], ["Zr", 0.4934, 0.3816, 0.853], ["O", 0.5825, 0.5819, 0.9692], ["O", 0.3524, 0.0482, 0.5966], ["O", 0.2705, 0.7306, 0.8034], ["O", 0.7505, 0.6233, 0.604], ["O", 0.5692, 0.0637, 0.7173], ["Zr", 0.9413, 0.2347, 0.8732], ["Be", 0.1796, 0.6309, 0.8077], ["O", 0.9998, 0.7974, 0.5858], ["Zr", 0.3782, 0.5967, 0.5736], ["Be", 0.3239, 0.412, 0.9271], ["O", 0.7661, 0.9524, 0.754], ["Zr", 0.2779, 0.8398, 0.9092], ["O", 0.5562, 0.9817, 0.898], ["O", 0.2258, 0.509, 0.5844], ["O", 0.6581, 0.2926, 0.702], ["O", 0.1871, 0.9858, 0.8839], ["Be", 0.1427, 0.4311, 0.554], ["Zr", 0.5529, 0.724, 0.6672], ["O", 0.0905, 0.2976, 0.8831], ["Zr", 0.004, 0.4744, 0.7555], ["O", 0.8518, 0.424, 0.5774], ["O", 0.4126, 0.4127, 0.9647], ["O", 0.0424, 0.5208, 0.539], ["O", 0.9901, 0.5657, 0.6225], ["O", 0.309, 0.1351, 0.6851], ["Be", 0.2706, 0.8452, 0.7808], ["Be", 0.3275, 0.4654, 0.779], ["O", 0.0773, 0.3531, 0.7942], ["O", 0.48, 0.2396, 0.6118], ["Be", 0.9738, 0.4671, 0.5875], ["O", 0.2432, 0.29, 0.6198], ["O", 0.6584, 0.5407, 0.7573], ["Zr", 0.6131, 0.0592, 0.8419], ["O", 0.5307, 0.5427, 0.8247], ["O", 0.5231, 0.8505, 0.7091], ["O", 0.0963, 0.0966, 0.9734], ["O", 0.7023, 0.6841, 0.6941], ["O", 0.6424, 0.8287, 0.6219], ["Be", 0.8423, 0.3445, 0.5381], ["O", 0.3415, 0.3481, 0.885], ["O", 0.9582, 0.5433, 0.8925], ["O", 0.0103, 0.9025, 0.8397], ["O", 0.0864, 0.6587, 0.8448], ["Zr", 0.5656, 0.2406, 0.7533], ["O", 0.7838, 0.4498, 0.9417], ["O", 0.3907, 0.8489, 0.8611], ["Be", 0.6246, 0.0491, 0.933], ["Be", 0.0542, 0.2284, 0.7789], ["Be", 0.833, 0.4886, 0.8957], ["O", 0.5708, 0.908, 0.5522], ["Zr", 0.1047, 0.6623, 0.5807], ["Be", 0.9605, 0.6077, 0.8453], ["O", 0.003, 0.1516, 0.8154], ["O", 0.1438, 0.7887, 0.7088], ["O", 0.0978, 0.1719, 0.6529], ["O", 0.0819, 0.7921, 0.9089], ["O", 0.7648, 0.2459, 0.551], ["O", 0.7848, 0.4886, 0.6823], ["O", 0.5047, 0.667, 0.6062], ["Be", 0.6162, 0.9504, 0.5998], ["Zr", 0.352, 0.5098, 0.6938], ["O", 0.5518, 0.5325, 0.681], ["O", 0.945, 0.0664, 0.8972], ["Be", 0.2712, 0.7677, 0.671], ["O", 0.2211, 0.3468, 0.5303], ["Be", 0.6025, 0.7875, 0.8158], ["O", 0.1256, 0.1864, 0.7401], ["O", 0.1496, 0.9765, 0.6143], ["O", 0.7815, 0.8102, 0.5355], ["Be", 0.3817, 0.1856, 0.8135], ["Be", 0.2774, 0.9693, 0.6234], ["O", 0.7291, 0.5699, 0.8649], ["Be", 0.0574, 0.0777, 0.616], ["Be", 0.0497, 0.1068, 0.5338], ["Be", 0.4592, 0.1104, 0.6149], ["O", 0.8454, 0.3698, 0.7599], ["O", 0.9067, 0.5449, 0.8043], ["O", 0.992, 0.6084, 0.7017], ["Zr", 0.067, 0.8608, 0.65], ["O", 0.061, 0.1611, 0.5762], ["O", 0.3737, 0.8995, 0.7597], ["Zr", 0.3629, 0.323, 0.5712], ["O", 0.6608, 0.6223, 0.5111], ["O", 0.9927, 0.3966, 0.6944], ["O", 0.9395, 0.8895, 0.9741], ["Be", 0.7653, 0.3059, 0.5981], ["O", 0.2403, 0.6989, 0.5437], ["O", 0.1825, 0.7345, 0.6314], ["Be", 0.5335, 0.5862, 0.7748], ["O", 0.7387, 0.1602, 0.8796], ["O", 0.3738, 0.3381, 0.7996], ["O", 0.6556, 0.111, 0.5043], ["O", 0.6664, 0.397, 0.6075], ["Be", 0.5149, 0.4915, 0.9384], ["O", 0.8151, 0.2303, 0.6343], ["Be", 0.8086, 0.0361, 0.8932], ["Be", 0.7474, 0.4962, 0.5956], ["Be", 0.6262, 0.0429, 0.673], ["Zr", 0.8434, 0.6465, 0.6599], ["Zr", 0.4073, 0.9927, 0.7089], ["Be", 0.7155, 0.1249, 0.548], ["Be", 0.0876, 0.8956, 0.7389], ["Be", 0.7763, 0.6849, 0.8472], ["O", 0.4069, 0.4536, 0.6258], ["Zr", 0.7491, 0.4598, 0.8017], ["O", 0.108, 0.6374, 0.9768], ["O", 0.7463, 0.0023, 0.9379], ["O", 0.2076, 0.905, 0.9634], ["O", 0.7281, 0.7517, 0.8093], ["Be", 0.812, 0.0922, 0.6282], ["O", 0.9594, 0.005, 0.5257], ["Be", 0.0232, 0.7811, 0.8611]]}, "definitions": "The barrier for holes is the channel's valence edge less the insulator's, and that for electrons is the insulator's conduction edge less the channel's. By our own rule, the glass's valence edge passes over one filled level for every 20 anions, which in oxides usually puts it 0.2 to 0.7 eV under the highest, and with nitrogen can put it further. Its conduction edge passes over up to as many empty levels that are spread over fewer than ten atoms.", "run_times": ["r²SCAN and HSE06 on the channel's crystal in our DFT code (8 atoms): 28 s on 16 vCPUs (AMD EPYC).", "melt, quench and vibrations of the glass with PET-MAD, 6 runs (120 atoms): 2,564 to 3,360 s each on 4 vCPUs (AMD EPYC).", "r²SCAN relaxation of the glass in our DFT code, 6 runs (120 atoms): 174 to 343 s each on 16 vCPUs (AMD EPYC, Intel Xeon).", "levels of the glass in our DFT code, once with HSE06 and twice with dielectric-dependent PBE0, 6 runs (120 atoms): 174 to 747 s each on 16 vCPUs (AMD EPYC, Intel Xeon).", "melt and quench of the insulator on the channel with PET-MAD, 10 runs (268 atoms): 1,334 to 3,686 s each on 16 vCPUs (AMD EPYC).", "r²SCAN relaxation of the stack in our DFT code, 10 runs (268 atoms): 171 to 715 s each on 16 vCPUs (AMD EPYC, Intel Xeon)."]}